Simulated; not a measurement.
{"formula": "Sr2TaVO6", "space_group": "I4/m", "property": "effective masses", "method": {"name": "r²SCAN+U without spin–orbit coupling or phonons, as the bare bands' conductivity masses, averaged over each edge's carriers at 300 K", "program": "The DFT code and BoltzTraP2 26.3.1"}, "notes": ["A carrier's mass is the harmonic mean over directions.", "The distance to the next band is the least at one k-point, among the states within 0.1 eV of the edge.", "The moments are held in their order, which a real crystal may have lost at 300 K. Another order, even of nearly the same energy, can halve or double a heavy mass.", "Values are capped at 50 mₑ. A heavier mass is only rough, and the interpolation's noise can make it far too light.", "These masses can depend strongly on the U, and with the same U two codes differed by a quarter in one of our tests. Real carriers in such a crystal may hop as small polarons, which are left out.", "The remaining notes are on the crystal's structure and ground state.", "In our tests on oxides, the gap in r²SCAN with a U missed measured ones by 0.5 eV on average, and was about as often too wide as too narrow.", "r²SCAN+U can choose the wrong magnetic order, or give one to a crystal that really has none."], "caution": "Some of these results are doubtful; see the notes after them.", "structure": {"cell": {"a": 5.548, "c": 8.092}, "sites": [["Sr", "4d", 0, 0.5, 0.25], ["Ta", "2a", 0, 0, 0], ["V", "2b", 0, 0, 0.5], ["O", "4e", 0, 0, 0.2447], ["O", "8h", 0.2141, 0.286, 0]], "relaxed_in": "r²SCAN+U (U = 1 eV on V)", "starting_structure": "a calculated one from the Materials Project"}, "values": {"electron_mass_mₑ": 0.73, "electron_masses_by_direction_mₑ": {"in the ab plane": 0.49, "along c": "over 50"}, "electron_density_of_states_mass_mₑ": 1.8, "effective_density_of_conduction_states_at_300_K_per_cm3": 5.8e+19, "distance_to_the_next_conduction_band_of_its_spin_eV": 0.81, "hole_mass_mₑ": 7.7, "hole_masses_by_direction_mₑ": {"in the ab plane": 7.0, "along c": 9.3}, "hole_density_of_states_mass_mₑ": 14, "effective_density_of_valence_states_at_300_K_per_cm3": 1.3e+21, "distance_to_the_next_valence_band_of_its_spin_eV": 0.0}, "ground_state": {"method": "r²SCAN+U", "program": "dft", "energy_above_hull_meV_per_atom": 0, "magnetic_order": "antiferromagnetic"}, "notes_on_the_results": {"notes": ["Electrons: 0.49 mₑ in the ab plane and 1400 along c, with a harmonic mean of 0.73. Their density-of-states mass, with all bands and valleys, is 1.76 mₑ. At the edge's own wavevector, the next band of its spin lies 0.82 eV higher. Among the states within 0.1 eV of the edge, that vertical distance falls to about 0.81 eV.", "The gap of these bands, 0.77 eV, is well under HSE06's, 2.06, but HSE06 can overstate the gaps of such compounds, so either may be the nearer.", "The magnetic cell is twice as large as the crystal's primitive cell. That folds the bands, so the next band can be the same one, brought from another wavevector."], "on_the_method": {"known_error": "We have no test on magnets or on bands as narrow as its holes', whose masses depend strongly on the functional and the U, and whose real carriers often hop as small polarons."}}, "run_times": {"this_property": ["r²SCAN+U single point with band energies, 5 runs (20 atoms, 150 k-points, spin-polarised): from 33 s (bands at 110 k-points) to 59 s (bands at 320 k-points) on 16 vCPUs (AMD EPYC), summing to 3.9 min.", "BoltzTraP2, band interpolation and Boltzmann transport (20 atoms, 6 bands, 642 irreducible k-points): 10 s on 4 vCPUs (AMD EPYC).", "Together these used 62 vCPU-minutes."]}}